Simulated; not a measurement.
{"formula": "InGa3Sb4", "space_group": "P-43m", "property": "barrier to an ion's migration", "of": {"ion": "In", "charge": 3, "mechanism": "vacancy", "path": "the easiest"}, "method": {"name": "HSE06 in a supercell, on paths from nudged elastic bands in the learned potential PET-OMat", "program": "The DFT code, with UPET 0.3.1 and ASE 3.30 for the paths", "known_error": "In our tests on 21 barriers of charged defects in insulators, nearly all of them vacancies, HSE06 missed the measured one by 0.16 eV on average and was too low in 17, where r²SCAN missed by 0.13 eV; none of those had a charge of over 2, for which supercells err more."}, "notes": ["Those differ slightly, which adds to the error of any difference between the runs, and can by itself fail a check.", "Within one search, any second potential only recalculates the energies, with no atom moved, and its figures aren't given here.", "The values leave out spin–orbit coupling.", "The remaining notes are on the crystal's structure and ground state.", "With spin–orbit coupling a gap in r²SCAN+rVV10 is usually too narrow, so it needn't be nearer the real one than the gap without."], "caution": "Some of these results are doubtful; see the notes after them.", "values": {"barrier_eV": null}, "structure": {"cell": {"a": 6.211}, "sites": [["In", "1a", 0, 0, 0], ["Ga", "3c", 0, 0.5, 0.5], ["Sb", "4e", 0.2583, 0.2583, 0.2583]], "relaxed_in": "r²SCAN+rVV10", "starting_structure": "an ordered model of a disordered alloy, made by putting other elements into a structure from the Materials Project or the Crystallography Open Database and relaxing it with the learned potential PET-OMat"}, "ground_state": {"method": "r²SCAN+rVV10", "program": "dft", "energy_above_hull_meV_per_atom": 14, "magnetic_order": "none"}, "notes_on_the_results": {"notes": ["No barrier is given, since with the charge of In as a simple ion, the saddle's supercell has no gap left in HSE06, so either that isn't its charge, a level is partly filled, or the supercell is too small.", "The search ran in the learned potential PET-OMat, in a supercell of 64 atoms that repeats every 12.4 Å, with the crystal's lattice held. The vacancy is made by removing In³⁺, against a uniform background charge. A real vacancy may take a lower charge than that. The lattice is r²SCAN+rVV10's, and HSE06's own could give another barrier. Nothing is added to HSE06 for the dispersion forces that the ground state's method has.", "r²SCAN+rVV10 by the DFT code ran first, and put the saddle that seems to limit the path at 3.10 eV, with no correction for the cell's size. That isn't HSE06's value.", "Energies are counted from the vacancy's lowest form, and the potential's values, in the same supercell, are in brackets. Those come from structures that the potential relaxed and DFT didn't. The hops calculated in HSE06 are one of 6.21 Å along ⟨100⟩, with its saddle at 3.38 eV (2.64); one of 8.78 Å along ⟨110⟩, at 3.50 eV (2.60).", "The potential's own energies, on structures that it relaxed and DFT didn't, give 2.60 eV in this supercell. Taken as they stand, DFT's give a path in all three directions at 3.38 eV. That figure fails a check, so it may be far off, and doesn't count as a value.", "The remaining notes are on the crystal's structure and ground state.", "In r²SCAN+rVV10, a gap as narrow as this crystal's is often half the real one, or less."]}, "run_times": {"this_property": ["HSE06 single point (8 atoms, 32 k-points): 9 s on 16 vCPUs (AMD EPYC).", "HSE06 single point, 3 runs (63 atoms, 4 k-points, charged cell): 47 to 96 s each on 32 vCPUs (AMD EPYC), summing to 3.9 min.", "r²SCAN+rVV10 single point, 3 runs: from 5 s (8 atoms, 32 k-points) to 38 s (63 atoms, 4 k-points, charged cell) on 4 vCPUs (AMD EPYC), summing to 78 s.", "r²SCAN+rVV10 single point, 8 runs (63 atoms, 4 k-points, charged cell): 13 to 27 s each on 16 vCPUs (AMD EPYC), summing to 2.6 min.", "The learned potential PET-MAD, relaxations and nudged elastic bands for a vacancy's hops (63 atoms, at least 1 path, minima and saddles relaxed again with 255 atoms): 9.9 min on 16 vCPUs (AMD EPYC).", "The learned potential PET-OMat, relaxations and nudged elastic bands for a vacancy's hops (63 atoms, at least 2 paths, minima and saddles relaxed again with 255 atoms): 13 min on 16 vCPUs (Intel Xeon).", "The learned potential PET-OMat, finite-difference Hessian to precondition DFT's steps, 3 runs (63 atoms): 26 to 44 s each on 4 vCPUs, summing to 1.8 min.", "HSE06 single point (63 atoms, 4 k-points, charged cell): 43 min on 32 vCPUs (Intel Xeon).", "Together these used 32 vCPU-hours."]}}